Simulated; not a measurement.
{"formula": "C24H32Cl2N8O2Pt", "space_group": "P-1", "property": "Bader charges", "method": {"name": "r²SCAN+rVV10, with Bader's analysis of the density", "program": "our DFT code", "known_error": "In our tests on over 100 crystals, our DFT code's and VASP's mean charges of an element differed by 0.01 e in the median, and by about 0.3 e at most, in perchlorates, where our DFT code's match a calculation with all the electrons."}, "notes": ["Sites are numbered by element in the order of the structure's list, and are given only where an element's atoms differ by 0.05 e or more.", "A Bader charge is not an oxidation state: in a salt it's usually smaller, and in an alloy it also counts how the atoms share the space.", "Our own script averages the atoms' charges, and gives any maximum of the density on a bond between two like atoms of a non-metal or metalloid to those atoms.", "The values leave out spin–orbit coupling.", "The remaining notes are on the crystal's structure and ground state.", "In a crystal of molecules, the gap in r²SCAN+rVV10 was typically 35 to 45% narrower than by G₀W₀ in our tests.", "With spin–orbit coupling a gap in r²SCAN+rVV10 is usually too narrow, so it needn't be nearer the real one than the gap without."], "values": {"mean_charges_e": {"N": -0.84, "H": 0.13, "Pt": 0.7, "C": 0.2, "O": -0.83, "Cl": -0.55}, "charges_of_unlike_sites_e": {"N1": -1.25, "N2": -0.7, "N3": -0.68, "N4": -0.73, "H1": 0.05, "H2": 0.01, "H3": 0.08, "H4": 0.02, "H5": 0.05, "H6": 0.05, "H7": 0.45, "H8": 0.07, "H9": 0.44, "H10": 0.07, "H11": 0.05, "H12": 0.07, "H13": 0.06, "H14": 0.44, "H15": 0.06, "H16": 0.06, "C1": -0.05, "C2": -0.03, "C3": -0.04, "C4": -0.04, "C5": 0.04, "C6": 1.33, "C7": -0.03, "C8": -0.03, "C9": -0.06, "C10": -0.02, "C11": 0.66, "C12": 0.64}, "mean_basin_volumes_Å3": {"N": 13.7, "H": 5.9, "Pt": 22.2, "C": 9.8, "O": 13.6, "Cl": 33.5}}, "structure": {"cell": {"a": 7.989, "b": 8.459, "c": 10.524, "alpha": 96.96, "beta": 103.78, "gamma": 99.81}, "sites": [["N", "2i", 0.1513, 0.864, 0.099], ["N", "2i", 0.299, 0.261, 0.3229], ["N", "2i", 0.3415, 0.7169, 0.2635], ["N", "2i", 0.3512, 0.3119, 0.4524], ["H", "2i", 0.0056, 0.9483, 0.6601], ["H", "2i", 0.046, 0.4283, 0.1363], ["H", "2i", 0.0772, 0.3093, 0.4998], ["H", "2i", 0.0703, 0.5322, 0.7424], ["H", "2i", 0.1206, 0.4571, 0.8936], ["H", "2i", 0.153, 0.5771, 0.4202], ["H", "2i", 0.1688, 0.8718, 0.1988], ["H", "2i", 0.1831, 0.8181, 0.86], ["H", "2i", 0.1946, 0.3021, 0.2744], ["H", "2i", 0.3179, 0.0905, 0.7415], ["H", "2i", 0.3492, 0.704, 0.8981], ["H", "2i", 0.328, 0.3499, 0.7645], ["H", "2i", 0.3392, 0.4861, 0.6495], ["H", "2i", 0.382, 0.2299, 0.2689], ["H", "2i", 0.4982, 0.5229, 0.8073], ["H", "2i", 0.4562, 0.0131, 0.348], ["Pt", "1a", 0, 0, 0], ["C", "2i", 0.0596, 0.7536, 0.5346], ["C", "2i", 0.0825, 0.5597, 0.8486], ["C", "2i", 0.1059, 0.8992, 0.6243], ["C", "2i", 0.188, 0.6907, 0.4892], ["C", "2i", 0.2194, 0.7177, 0.9086], ["C", "2i", 0.2319, 0.7621, 0.0517], ["C", "2i", 0.2809, 0.9803, 0.6685], ["C", "2i", 0.3642, 0.7733, 0.5305], ["C", "2i", 0.4092, 0.9186, 0.6211], ["C", "2i", 0.4167, 0.4304, 0.7241], ["C", "2i", 0.4682, 0.6621, 0.3338], ["C", "2i", 0.4977, 0.7061, 0.4772], ["O", "2i", 0.3331, 0.6783, 0.1262], ["Cl", "2i", 0.2495, 0.1861, 1.001]], "relaxed_in": "r²SCAN+rVV10", "starting_structure": "a measured one from the Crystallography Open Database"}, "ground_state": {"method": "r²SCAN+rVV10", "program": "our DFT code", "energy_above_hull_meV_per_atom": 264, "magnetic_order": "none"}, "notes_on_the_results": {"notes": ["The basins leave out 3% of the cell, where the density is under 0.001 electrons per bohr³."]}, "run_times": {"this_property": ["Our DFT code, r²SCAN+rVV10 single point with Bader charges (69 atoms, 72 k-points): 51 s on 16 vCPUs (AMD EPYC)."]}}